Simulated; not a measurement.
{"formula": "Sr2PdSi3", "space_group": "P6/mmm", "property": "electric field gradients and quadrupole couplings", "method": {"name": "r²SCAN", "program": "our DFT code", "known_error": "In our tests on 74 crystals, 83 quadrupole couplings of various elements lay typically 10% from the measured ones, and within 25% four times in five, though small ones can be far off."}, "notes": ["The gradients are for atoms at rest. Vzz is the tensor's principal value of largest size. A coupling is the size of eQVzz/h, for the isotope's tabulated quadrupole moment Q (Stone, IAEA, INDC(NDS)-0833, 2021). A site's number counts its element's sites in the structure's order.", "The gradient at Pd is what is left of large parts that cancel. In our repeats of gradients over 0.3 × 10²¹ V/m² that passed our other checks, our DFT code's and VASP's sizes differed by over a quarter at 3 of 36 sites of Pd and 12 of 55 of Pt."], "caution": "Some of these results are doubtful; see the notes after them.", "values": {"sites": {"Sr1": {"Vzz_1e21_V_per_m2": -0.98, "asymmetry": 0.0, "isotope": "87Sr", "quadrupole_coupling_size_MHz": 7.19, "highest_NQR_line_MHz": 1.2}, "Sr2": {"Vzz_1e21_V_per_m2": -3.0, "asymmetry": 0.18, "isotope": "87Sr", "quadrupole_coupling_size_MHz": 22.1, "highest_NQR_line_MHz": 3.68}, "Pd": {"Vzz_1e21_V_per_m2": 18.1, "asymmetry": 0.0, "Vzz_axis": "along c", "isotope": "105Pd", "quadrupole_coupling_size_MHz": 288, "highest_NQR_line_MHz": 86.4}, "Si": {"Vzz_1e21_V_per_m2": -2.13, "asymmetry": 0.15}}}, "structure": {"cell": {"a": 8.354, "c": 4.578}, "sites": [["Sr", "1a", 0, 0, 0], ["Sr", "3f", 0.5, 0, 0], ["Pd", "2d", "1/3", "2/3", 0.5], ["Si", "6m", 0.1651, 0.3302, 0.5]], "relaxed_in": "r²SCAN", "starting_structure": "a calculated one, made by putting other elements into a structure from the Materials Project or the Crystallography Open Database and relaxing it with the learned potential PET-OMat"}, "ground_state": {"method": "r²SCAN", "program": "our DFT code", "energy_above_hull_meV_per_atom": 0, "magnetic_order": "none"}, "notes_on_the_results": {"notes": ["By Löwdin's projections, Pd's d orbitals hold 9.34 electrons, and dxy + dx²−y² − (dxz + dyz)/2 − dz² is −0.10, with z along the axis of Vzz. These counts move charge from anions to cations, so they compare only between sites with like neighbours, and to about 0.03 electron. A positive imbalance makes Vzz more positive, but uneven p orbitals, which aren't counted, often outweigh it.", "At Sr1, Sr2 and Si, a coarser mesh of k-points may change the gradient by up to a quarter, or by 0.04 × 10²¹ V/m² where it is small."]}, "run_times": {"this_property": ["Our DFT code, r²SCAN single point with electric field gradients (12 atoms, 896 k-points): 9 s on 16 vCPUs (AMD EPYC).", "Our DFT code, r²SCAN single point with electric field gradients (12 atoms, 396 k-points): 15 s on 4 vCPUs (AMD EPYC).", "Our DFT code, r²SCAN single point (12 atoms, 396 k-points): 27 s on 4 vCPUs (AMD EPYC).", "Together these used 5.2 vCPU-minutes."]}}